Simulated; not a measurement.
{"formula": "Sc2NiGeSi", "space_group": "C2/m", "property": "magnetic moments under pressure", "method": {"name": "r²SCAN, from cells of slightly less and more volume with the shape and atoms relaxed, at 0 K", "program": "dft", "known_error": "In our tests of r²SCAN on three strongly magnetic metals, the net moment's fall with pressure was within 12% of the measured one in two of them, but three times too small in YFe₂, and in 29 crystals whose d ln m/d ln V was 1 or more, another meta-GGA found no magnetic order in half, and typically differed by a factor of two in the rest."}, "notes": ["The remaining notes are on the crystal's structure and ground state.", "r²SCAN can give a metal moments that are too large, or that the real one lacks, and can choose the wrong order."], "structure": {"cell": {"a": 9.828, "b": 3.986, "c": 9.54, "beta": 118.27}, "sites": [["Sc", "4i", -0.0024, 0, 0.1701], ["Sc", "4i", 0.1841, 0, 0.6058], ["Ni", "4i", 0.2717, 0, 0.1304], ["Ge", "4i", 0.4805, 0, 0.6247], ["Si", "4i", 0.357, 0, 0.9332]], "relaxed_in": "r²SCAN", "starting_structure": "a calculated one from the Open Quantum Materials Database"}, "values": {"log_moment_slope_with_log_volume": 0.21, "hydrostatic_bulk_modulus_GPa": 120}, "ground_state": {"method": "r²SCAN", "program": "dft", "energy_above_hull_meV_per_atom": 2, "magnetic_order": "ferromagnetic"}, "notes_on_the_results": {"notes": ["With 2% less and more volume (steps of 0.02 in ln V), and the shape and atoms relaxed, in the same magnetic order, the pressure changes by +2.50 and −2.29 GPa, which is a bulk modulus of 120 GPa. Each 1% of volume changes a by 0.34%, b by 0.30% and c by 0.37%, and the angles too.", "The integral of the spin density's size, which is 0.14 μB per atom, changes by −0.47% when squeezed and by +0.35% when stretched, so d ln m/d ln V is 0.21. The net moment changes by −0.002 and +0.001 μB per formula unit."]}, "run_times": {"this_property": ["r²SCAN relaxation in a fixed cell, 7 runs (10 atoms, 540 k-points, spin-polarised): from 35 s (2 steps) to 81 s (5 steps) on 16 vCPUs (AMD EPYC), summing to 6.4 min."]}}